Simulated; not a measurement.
{"formula": "NaSc(HPO4)2", "space_group": "Cc", "property": "orbital make-up of the electronic states", "method": {"name": "r²SCAN, with Löwdin's projections of the states", "program": "our DFT code", "known_error": "In our tests on 61 crystals, our DFT code and VASP agreed within 0.05 eV on a centre and 1 point on a share nine times in ten, but another choice of orbitals often changes a share by 10 to 60% of itself, and typically moves a centre by 0.1 eV, or by 0.3 for an early metal's d and 0.7 for a metal's p."}, "notes": ["Our DFT code projects the states on free atoms' orbitals, made orthogonal by Löwdin's method, and our own script averages over energy, so counts and shares are approximate.", "A shell's centre is the mean energy of the middle 80% of its filled states, over all its element's atoms, and its marks are the means around their 10% and 90% points. Its count includes its share of the bonds, so a formally empty shell has one too.", "What a shell has below the lowest energy that is counted, as in the 2s bands of N, O and F, is left out, so its count can be short.", "Energies are from the valence-band top, and states are counted down to −12 eV. A shell may have gaps between its marks, so its centre is a mean and needn't be a level. Weight in a distant band can pull a mark far out, and the centre too.", "The shares of the highest filled and the lowest empty state are means over any states that are degenerate with them. Those within 0.3 eV can differ, since a flatter band nearby can outweigh that state.", "The rest of the states lies in shells that aren't named, such as most elements' outer s, or in no orbital, as between the atoms. Most metals' empty p shells aren't projected on, so their neighbours' counts and shares take in part of that weight.", "The d shell of Sc is wide enough to take in part of the neighbours' states, so its weight in the filled states can be too high.", "The remaining notes are on the crystal's structure and ground state.", "The gap in r²SCAN is typically 20 to 30% too narrow, by our tests."], "values": {"filled_shells": {"Sc 3d": {"electrons_per_atom": 1.1, "centre_eV": -3.27, "lower_mark_eV": -6.2, "upper_mark_eV": -0.8}, "H 1s": {"electrons_per_atom": 0.4, "centre_eV": -7.29, "lower_mark_eV": -8.6, "upper_mark_eV": -3.7}, "P 3p": {"electrons_per_atom": 1.1, "centre_eV": -4.92, "lower_mark_eV": -7.0, "upper_mark_eV": -2.5}, "O 2p": {"electrons_per_atom": 5.0, "centre_eV": -2.65, "lower_mark_eV": -6.4, "upper_mark_eV": -0.5}}, "shares_within_0.3_eV_of_the_valence_band_top_percent": {"O 2p": 98, "Sc 3d": 1, "the rest": 1}, "shares_within_0.3_eV_of_the_conduction_band_bottom_percent": {"Sc 3d": 88, "O 2p": 6, "P 3p": 2, "the rest": 3}, "shares_of_the_highest_filled_state_percent": {"O 2p": 99, "the rest": 1}, "shares_of_the_lowest_empty_state_percent": {"Sc 3d": 89, "O 2p": 4, "P 3p": 3, "the rest": 4}}, "structure": {"cell": {"a": 10.41, "b": 16.367, "c": 9.067, "beta": 122.83}, "sites": [["Na", "4a", 0, 0.1726, 0], ["Na", "4a", 0.0625, 0.311, 0.5822], ["Sc", "4a", 0.4321, 0.1118, 0.3296], ["Sc", "4a", 0.4593, 0.3645, 0.8644], ["H", "4a", 0.2472, 0.0615, 0.9674], ["H", "4a", 0.2437, 0.384, 0.1572], ["H", "4a", 0.3259, 0.4915, 0.4528], ["H", "4a", 0.3732, 0.0783, 0.7653], ["P", "4a", 0.1182, 0.0018, 0.7166], ["P", "4a", 0.139, 0.4838, 0.6911], ["P", "4a", 0.2646, 0.2749, 0.0404], ["P", "4a", 0.3352, 0.1904, 0.6165], ["O", "4a", 0.0022, 0.0411, 0.5411], ["O", "4a", 0.0504, 0.0766, 0.2363], ["O", "4a", 0.0979, 0.4543, 0.0461], ["O", "4a", 0.0972, 0.2939, 0.9], ["O", "4a", 0.1462, 0.0663, 0.8612], ["O", "4a", 0.1656, 0.1915, 0.5489], ["O", "4a", 0.2292, 0.4646, 0.3658], ["O", "4a", 0.2449, 0.4163, 0.702], ["O", "4a", 0.2724, 0.0144, 0.2377], ["O", "4a", 0.2815, 0.1898, 0.1179], ["O", "4a", 0.3154, 0.6626, 0.6978], ["O", "4a", 0.3676, 0.2859, 0.9711], ["O", "4a", 0.362, 0.1594, 0.478], ["O", "4a", 0.4089, 0.2739, 0.68], ["O", "4a", 0.4204, 0.1328, 0.7847], ["O", "4a", 0.4959, 0.0559, 0.1678]], "relaxed_in": "r²SCAN", "starting_structure": "a measured one from the Crystallography Open Database"}, "ground_state": {"method": "r²SCAN", "program": "our DFT code", "energy_above_hull_meV_per_atom": 0, "magnetic_order": "none"}, "run_times": {"this_property": ["Our DFT code, r²SCAN single point with density of states (56 atoms, 4×4×4 k-mesh, 8×8×8 k-mesh for the density of states): 6.7 min on 16 vCPUs (AMD EPYC)."]}}